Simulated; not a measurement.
{"formula": "CdSnF6", "space_group": "R-3", "property": "point defect", "of": {"defect": "interstitial H"}, "method": {"name": "r²SCAN supercell at one k-point, searched from several starting structures in PBEsol, corrected for its size, and set against HSE06's band edges", "program": "VASP 6.6.1, with our DFT code for the band edges and the permittivity, and pydefect 0.10.1 for the correction"}, "notes": ["Charges from +1 to −1 were calculated, in a supercell of 48 atoms whose images lie 9.5 Å apart. There, at one mean-value k-point, away from Γ, VASP relaxed ten defect structures with PBEsol, and then, with r²SCAN, the best at each charge that the defect held. A relaxation stops, often at its first step in the second functional, once it is predicted to gain under 4 meV more in the first or 8 meV in the second, and that gain is counted. One that runs out of steps may have up to 50 meV left. The size correction (after Kumagai and Oba) uses a static permittivity of 5.4 to 6.0 by axis.", "Only its likeliest places were calculated, so a lower one may have been missed. Only the nearest neighbours are listed, so longer bonds may be left out. HSE06 often makes so wide a gap too narrow, by a few tenths of an eV or, in the widest, by over 2 eV, so levels may lie further from one edge or both than is given, and one just inside the true gap may be missed. The edges' error also passes into the formation energies of charged states, and of those with a shallow or localised carrier.", "The remaining notes are on the crystal's structure and ground state.", "The gap of a halide in r²SCAN is typically 25 to 35% too narrow, by our tests."], "caution": "Some of these results are doubtful; see the notes after them.", "structure": {"cell": {"a": 5.287, "c": 14.849}, "sites": [["Cd", "3a", 0, 0, 0], ["Sn", "3b", 0, 0, 0.5], ["F", "18f", 0.0158, 0.3109, 0.5775]], "relaxed_in": "r²SCAN", "starting_structure": "a calculated one from the Materials Project"}, "values": {"host_band_gap_eV": 6.25, "stable_charges": [1, 0], "further_charges_may_be_stable": true, "transition_levels": [{"charges": "+1/0", "above_valence_band_eV": null, "below_conduction_band_eV": null}], "formation_energy_with_fermi_level_at_valence_band_top_eV": {"+1": -3.41, "0": null, "-1": 7.8}, "formation_energy_with_fermi_level_in_mid_gap_eV": -0.28, "growth_for_these_energies": {"favours_the_defect": "most", "chemical_potentials_from_elements_at_0_K_eV": {"H": -0.71}, "in_equilibrium_with": ["H₂ gas at 1000 K and 1 bar"]}, "unpaired_electrons": {"+1": 0, "0": 1}}, "ground_state": {"method": "r²SCAN", "program": "our DFT code", "energy_above_hull_meV_per_atom": 0, "magnetic_order": "none"}, "notes_on_the_results": {"notes": ["Aligned by the mean electrostatic potential, HSE06's valence-band top lies 1.00 eV below r²SCAN's, and its conduction-band bottom 0.38 eV above r²SCAN's, whose gap is 4.87 eV with the supercell's settings. These values leave out spin–orbit coupling, which hardly changes the ground state's gap. Unless it is said below, a deep level stays put while those edges move, so its depth changes by that edge's shift.", "It isn't known whether the defect can turn negative.", "At a charge of +1, it has 2 F at 1.17 Å. At a charge of 0 the defect has the localised electron. 47% of its orbital is on one Sn, with 36% in all on four F nearby. The Sn's 6 bonds to F, of 1.96 to 2.15 Å, lengthen by between 0.05 and 0.43 Å. Another bond of 1.16 Å, between one F and one H, lengthens by 0.16 Å.", "At a charge of −1 it or the atoms near it can rearrange, but the best such structure that was found misses being stable by 0.19 eV where it comes nearest: it has 1 Sn at 1.74 Å and 1 Cd at 1.96 Å, and one F atom has moved 1.2 Å away from it.", "The following capture's numbers are only for information, and aren't settled, since the energy of one of its two charges isn't. At a charge of 0 the defect can capture a hole from the valence-band top, which frees 4.77 eV. The atoms then move, by 4.8 amu^½ Å in mass-weighted distance, and give 1.94 eV to phonons, so the emission peaks at 2.83 eV. Of that relaxation, 0.57 eV is the correction for the cell's size, mostly for the ions' polarisation beyond it. The motion and its forces are only those within the cell. By the forces that set off that motion, the phonons' mean energy is 57 meV, and so the Huang–Rhys factor is 34. That makes the band 0.78 eV wide at half its height in the cold, and 0.88 eV at 300 K. The two states' parabolas cross 1.0 eV up, which is the classical barrier to capture without light. Any error in HSE06's gap passes into these energies.", "At a charge of 0 the electron is loosely trapped. In our tests such ones came out up to 1.1 eV deeper than in HSE06, so that charge's energy and levels aren't settled.", "These numbers aren't settled, and are only for information. With the Fermi level at the valence-band top, the formation energy came out at 1.35 eV at a charge of 0. A localised carrier's energy is from an orbital of the distorted cell without it, and moves with its band edge from r²SCAN to HSE06. Counted from the valence-band top, the runs put the level (+1/0) at 4.77 eV.", "H₂ is taken as no richer than at 1000 K and 1 bar, and all else is at 0 K. Steam and hydrogen's other gaseous compounds are counted only as solids at 0 K, so in a crystal that hydrogen reduces easily the true formation energy is higher. With the Fermi level less than 3.41 eV above the valence-band top its energy is below zero, so it would form until it had pushed the Fermi level back."], "on_the_method": {"known_error": "This sort of defect wasn't checked systematically, but donors' levels deeper than 0.1 eV were 0.4 eV from measured ones on average, and anion vacancies' 0.6 eV; formation energies were 0.5 eV off for Schottky and Frenkel pairs, nearly all in halides, and a like calculation of neutral oxygen vacancies was 0.8 eV off."}}, "run_times": {"this_property": ["Our DFT code, r²SCAN single point (8 atoms, 98 k-points): 4 s on 4 vCPUs (AMD EPYC 9R45).", "Our DFT code, HSE06 single point with band energies (8 atoms, 50 k-points, bands at 1 k-point): 19 s on 16 vCPUs (AMD EPYC).", "Our DFT code, r²SCAN single point with band energies (8 atoms, 196 k-points, bands at 4 k-points): 7 s on 4 vCPUs (Intel Xeon).", "Our DFT code, r²SCAN DFPT Γ-point phonons, permittivity and Born charges with their ground state (8 atoms, 98 k-points, further k-points of its own for the field's response): 18 s on 16 vCPUs (AMD EPYC).", "pydefect, finite-size charge corrections, 14 runs: 2 to 3 s each on 4 vCPUs (AMD EPYC), summing to 37 s.", "Its runs, timed or not, include those on the perfect crystal, and any on an element, but not those behind its hull of competing phases."]}}